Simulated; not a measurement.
{"formula": "BiOI", "space_group": "P4/nmm", "property": "the electronic and static permittivities, Born charges and optical vibrations at Γ", "method": {"name": "the dielectric response, starting from the crystal as relaxed in r²SCAN+D4", "program": "our DFT code", "run_in": "r²SCAN+D4", "as_run": ["Our DFT code calculated the response to a field by perturbation theory in r²SCAN, and the vibrations at Γ from displacements in r²SCAN+D4, for the relaxed crystal."], "by_quantity": ["birefringence: r²SCAN, of the electrons alone, at long wavelengths; in size", "electronic permittivity: r²SCAN", "refractive index: r²SCAN, of the electrons alone, at long wavelengths"], "in_general": "Perturbation theory gives the electronic permittivity and, except in most magnets, the Born charges. Where it can't take the ground state's functional, another stands in. Harmonic vibrations give the ions' part. Against measurements, r²SCAN's electronic permittivity was typically 5% off (HSE06's 2%), at worst 31% high or 66% low, and the top frequency 3%. Across 120 crystals, r²SCAN's static permittivity was typically 4% off below 20, and 21% above. Our DFT code gives the electrons' response and force constants. A repeat uses VASP. Our own scripts take slopes where runs give only forces or Berry phases, impose symmetry and sum rules, find the modes, and apply Gonze and Lee's formulas."}, "notes": ["Our DFT code calculated the response to a field by perturbation theory in r²SCAN, and the vibrations at Γ from displacements in r²SCAN+D4, for the relaxed crystal."], "structure": {"origin_choice": 2, "cell": {"a": 3.994, "c": 9.357}, "sites": [["Bi", "2c", 0.25, 0.25, 0.1303], ["O", "2a", 0.75, 0.25, 0], ["I", "2c", 0.25, 0.25, 0.6721]], "relaxed_in": "r²SCAN+D4", "starting_structure": "a measured one from the Crystallography Open Database"}, "values": {"electronic_permittivity": "6.85 (in r²SCAN)", "static_permittivity": 62.6, "refractive_index": "2.618 (in r²SCAN)", "birefringence": "0.462 (in r²SCAN)", "lowest_optical_vibration_at_Γ_in_cm⁻¹": 42, "highest_vibration_at_Γ_without_the_longitudinal_shift_in_cm⁻¹": 449, "highest_vibration_at_Γ_with_the_longitudinal_shift_in_cm⁻¹": 496}, "notes_on_the_results": {"notes": ["Electronic permittivity ε∞, with the ions held: 7.63 in the plane of a and b and 5.29 along c, with a mean of 6.85. Well below the gap and above the vibrations, the mean gives a refractive index of 2.618, and the birefringence is 0.462, with the lower index for a field along c.", "Born charges in e, as means over directions: Bi +5.07 (principal values +3.22, +5.99 and +5.99), O −3.33 (principal values −3.87, −3.87 and −2.25), I −1.73 (principal values −2.12, −2.12 and −0.97).", "Static permittivity, with the ions free and the cell held: 89.9 in the plane of a and b and 7.98 along c, with a mean of 62.6. Of the 55.7 that the ions add to the mean, 47.7 comes from the vibration at 42 cm⁻¹ (kinetic energy 61% I and 39% Bi) and 7.12 from that at 242 cm⁻¹ (95% O). The polar vibrations' mean frequency, weighted by what each adds and taken over inverse squares, is 46 cm⁻¹.", "Optical vibrations at Γ, without the longitudinal shift, in cm⁻¹: 42* (×2), 54 (×2), 64 (×2), 88, 96*, 155, 242* (×2), 364, 400 (×2), 449*. Those marked * are infrared-active. The lowest one's kinetic energy is 61% I and 39% Bi, and the highest one's 95% O. With the field that a long polar wave brings, the highest frequency in any direction is 496 cm⁻¹."]}, "run_times": {"this_calculation": ["Our DFT code, r²SCAN+D4 finite-difference Γ-point phonons with their ground state (6 atoms, 100 k-points): 30 s on 4 vCPUs (AMD EPYC).", "Our DFT code, r²SCAN DFPT permittivity and Born charges with their ground state (6 atoms, 100 k-points, further k-points of its own for the field's response): 28 s on 4 vCPUs (AMD EPYC).", "Together these used 3.9 vCPU-minutes."]}}